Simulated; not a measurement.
{"formula": "MgPSeS2", "space_group": "C2/m", "property": "Seebeck coefficient against doping and temperature", "of": {"carriers": "electrons"}, "method": {"name": "Boltzmann equation at a constant relaxation time, on HSE06's bands with spin–orbit coupling, as our own script fitted them to its levels and r²SCAN's", "program": "The DFT code and BoltzTraP2 26.3.1", "known_error": "In our only tests with gaps over 1 eV in r²SCAN, on three oxides and TiCoSb, whose gaps reach 2.2 eV, it fell short of all 14 measured coefficients, typically by a third."}, "notes": ["BoltzTraP2 interpolated the bands from 304 k-points that symmetry leaves distinct, and misses further points near the edges by about 1 meV.", "Each mass is that of one parabolic band with as many electrons and the same conductivity or Seebeck coefficient.", "While one sign of carrier conducts, the coefficient depends on how the relaxation time changes with energy, and not on its length. The second set of values has scattering in proportion to the density of states, which in doped crystals missed measurements by more, nearly always falling short, and sometimes had the wrong sign.", "The highest power factor is sought among the dopings of 10¹⁷ to 10²¹ per cm³ that give the coefficient the carriers' own sign, and leave the Fermi level within 0.5 eV of the gap.", "Doping only moves the Fermi level in the static crystal's bands, which is crude at 10²¹ per cm³. Phonon drag and polarons are left out, and whether the crystal can be so doped or so heated isn't calculated.", "The remaining notes are on the crystal's structure and ground state.", "The gap in r²SCAN+rVV10 is typically 20 to 30% too narrow, by our tests."], "caution": "Some of these results are doubtful; see the notes after them.", "values": {"net_doping_per_cm3": [1e+18, 1e+19, 1e+20, 1e+21], "seebeck_coefficient_microvolt_per_K": {"300 K": [-538, -342, -162, -44], "600 K": [-634, -436, -244, -89], "900 K": [-689, -491, -296, -124]}, "seebeck_coefficient_with_scattering_by_density_of_states_microvolt_per_K": {"300 K": [-475, -280, -111, -16], "600 K": [-574, -376, -189, -43], "900 K": [-628, -430, -237, -69]}, "seebeck_coefficient_by_axis_microvolt_per_K": {"best conducting": {"300 K": [-538, -342, -162, -46], "600 K": [-635, -437, -245, -92], "900 K": [-692, -494, -299, -128]}, "second": {"300 K": [-541, -345, -165, -42], "600 K": [-636, -438, -246, -85], "900 K": [-688, -490, -294, -118]}, "third": {"300 K": [-509, -312, -127, -44], "600 K": [-590, -392, -201, -91], "900 K": [-655, -457, -265, -124]}}, "conductivity_over_relaxation_time_1e18_per_ohm_m_s": {"300 K": [0.046, 0.46, 4.5, 37], "600 K": [0.042, 0.42, 4.1, 35], "900 K": [0.039, 0.39, 3.8, 33]}, "conductivity_over_relaxation_time_by_axis_1e18_per_ohm_m_s": {"best conducting": {"300 K": [0.072, 0.72, 7.0, 57], "600 K": [0.066, 0.66, 6.5, 56], "900 K": [0.061, 0.61, 6.0, 53]}, "second": {"300 K": [0.06, 0.6, 5.9, 50], "600 K": [0.056, 0.56, 5.5, 48], "900 K": [0.052, 0.51, 5.1, 44]}, "third": {"300 K": [0.0066, 0.065, 0.56, 2.0], "600 K": [0.0045, 0.044, 0.4, 2.2], "900 K": [0.0034, 0.033, 0.31, 2.2]}}, "fermi_level_above_the_conduction_band_bottom_eV": {"300 K": [-0.1, -0.03, 0.04, 0.22], "600 K": [-0.25, -0.13, 0.0, 0.21], "900 K": [-0.43, -0.25, -0.06, 0.19]}, "conductivity_mass_in_electron_masses": {"300 K": [0.61, 0.61, 0.63, 0.77], "600 K": [0.67, 0.67, 0.68, 0.8], "900 K": [0.73, 0.73, 0.74, 0.85]}, "seebeck_mass_in_electron_masses": {"300 K": [1.4, 1.4, 1.5, 1.5], "600 K": [1.5, 1.5, 1.5, 1.6], "900 K": [1.5, 1.5, 1.5, 1.6]}, "highest_power_factor_over_relaxation_time_1e10_W_per_m_K2_s": {"300 K": 12, "600 K": 31, "900 K": 52}, "doping_at_that_power_factor_per_cm3": {"300 K": 2e+20, "600 K": 4e+20, "900 K": 7e+20}, "seebeck_coefficient_at_that_power_factor_microvolt_per_K": {"300 K": -130, "600 K": -146, "900 K": -149}, "gap_of_these_bands_eV": 3.43}, "structure": {"cell": {"a": 6.222, "b": 10.607, "c": 6.987, "beta": 106.26}, "sites": [["Mg", "4g", 0, 0.1696, 0], ["P", "4i", 0.4397, 0, 0.836], ["Se", "4i", 0.2545, 0, 0.2606], ["S", "8j", 0.2409, 0.3385, 0.239]], "relaxed_in": "r²SCAN+rVV10", "starting_structure": "a calculated one from the Open Quantum Materials Database"}, "ground_state": {"method": "r²SCAN+rVV10", "program": "dft", "energy_above_hull_meV_per_atom": 5, "magnetic_order": "none"}, "notes_on_the_results": {"notes": ["The bands are r²SCAN's, corrected by a fit to HSE06's own levels at 41 k-points. Near the edges the fit misses a point that is left out of it by about 3 meV, on average.", "The bands have a gap of 3.43 eV, against a gap of 2.82 eV in r²SCAN with spin–orbit coupling.", "Within 0.3 eV of their bottom, the conduction bands have minima at a point near k = (0.65, 0.01, −0.47) (2 valleys) and at a point near k = (0.31, 1, −0.22) (2 valleys, 0.23 eV higher). Here k is in the reciprocal axes of the conventional cell. Valleys with a barrier of under 15 meV between them count as one.", "The values without an axis are for grains of all orientations side by side. In so low a symmetry the axes are the conductivity's principal ones, which are found anew at each doping and temperature. It can conduct under 5% as well along the third as it does at best, so the coefficient there is of little use."]}, "run_times": {"this_property": ["r²SCAN single point, 2 runs (10 atoms): 9 s (45 k-points) and 19 s (180 k-points) on 4 vCPUs (AMD EPYC).", "r²SCAN single point with band energies (10 atoms, 45 k-points, bands at 99 k-points): 7 s on 16 vCPUs (AMD EPYC).", "r²SCAN single point with band energies, 2 runs (10 atoms, 45 k-points): 10 s (bands at 11 k-points) and 13 s (bands at 33 k-points) on 4 vCPUs (AMD EPYC).", "r²SCAN+SOC single point with band energies, 6 runs (10 atoms, 45 k-points): from 7 s (bands at 5 k-points) to 32 s (bands at 147 k-points) on 16 vCPUs (AMD EPYC), summing to 90 s.", "Gaussian-process model of a hybrid's correction to the bands, 3 runs: 1 to 2 s each on 4 vCPUs (AMD EPYC), summing to 5 s.", "HSE06+SOC single point with band energies, 2 runs (10 atoms, 3×3×3 k-mesh, light settings): 66 s (bands at 13 k-points) and 78 s (bands at 18 k-points) on 16 vCPUs (AMD EPYC).", "BoltzTraP2, band interpolation and Boltzmann transport (10 atoms, 8 bands, 304 irreducible k-points): 7 s on 4 vCPUs (AMD EPYC).", "BoltzTraP2, band interpolation and search for valleys (10 atoms, 8 bands, 304 irreducible k-points): 4 s on 4 vCPUs (AMD EPYC).", "Together these used 69 vCPU-minutes."]}}